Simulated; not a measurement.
{"material": "GaN with Zn on 8.33% of the cation sites and Ti on 8.33% of the cation sites, as a (0001) film at 0% biaxial strain", "wanted": "its permittivity, stiffness and piezoelectric constants", "series": ["GaN with 4 X on cation sites and 4 Ti on cation sites, in a cell of 48 formula units, as a film at 0% strain: the element X changes", "GaN with 4 Zn on cation sites and 4 X on cation sites, in a cell of 48 formula units, as a film at 0% strain: the element X changes", "GaN with n Zn on cation sites and n Ti on cation sites, in a cell of 48 formula units, as a film at 0% strain: the number n changes", "GaN with 4 Zn on cation sites and 4 Ti on cation sites, in a cell of 48 formula units, as a film: the strain changes"], "method": "Plane-wave PAW DFT in our DFT code, at 0 K, in a neutral periodic cell of 48 formula units, Ga40Zn4Ti4N48, with a smooth cutoff centred at 570 eV (510 in HSE06). Structures were searched with the learned potential PET-MAD, and relaxed on the forces of r²SCAN+rVV10. The cations are in one fixed quasi-random arrangement. The film is a bulk cell with no surfaces, whose plane is held at this strain from the same composition's stress-free wurtzite phase (positive is tensile). Its height is free. Values in r²SCAN, PBEsol and LDA are each relaxed again in that functional, on its own lattice. Gaps are between the last filled and the first empty level on four k-points that include Γ, after a search for lower electronic states, and HSE06's are on the r²SCAN+rVV10 structures. Optical permittivities and Born charges are by perturbation theory, on k-points that our DFT code refines. The ions' harmonic response, the stiffness and the Berry phases are by finite differences on a shifted 2×2×2 k-mesh.", "definitions": "Permittivities are relative and at fixed strain, stiffnesses are at fixed field, and piezoelectric constants are the proper ones. All are those of one domain, with no part from moving walls, hopping defects or a change of phase. Axis 3 is c, from a cation to the anion that it bonds along c, and the tensors are averaged about it. d33f = e33/C33 and e31f = e31 − e33·C13/C33 are a clamped film's, kt² = e33²/(e33² + ε₀·ε33·C33), and the sound speed is the longitudinal one at open circuit. Stiffnesses are the slopes of the stress in the strained state, and C13 is that of σ3. The effective polar frequency is that at which one vibration with all the Born charges' strength would give the ions' part of the permittivity. The shifts are means along axis 3, for a field or a strain along it, and linearity is tested only there. Coordinations are Hoppe's effective ones.", "known_errors": ["Mean errors of r²SCAN+rVV10 against measurements at room temperature, with marks that were set beforehand: undoped wurtzites' stiffness, 5% on 15 values (mark 10%); undoped wurtzites' piezoelectric constants, 17% on 6 values (mark 20%); undoped wurtzites' static permittivity, 8% on 5 values (mark 15%); d33 in wurtzite alloys other than AlScN, 57% on 4 values (mark 30%), which misses; their gain in d33, 37% on 6 changes with doping (mark 50%); wurtzites' optical permittivity, 12% on 11 values (mark 10%) and 37% on 5 changes with doping (mark 50%), which misses.", "For GaN alone, the sizes were off by these amounts: static permittivity +0 to +1% (2 values); stiffness −2 to +5% (5 values); optical permittivity +1% (1 value).", "Most alloys' measured values are films' or resonators', and laboratories differ by up to about half, so that error may not all be the method's. Strained films, GaN's piezoelectric constants and hosts other than AlN, GaN and ZnO weren't checked against measurements.", "Against denser k-meshes, in three alloys, the semilocal permittivities, stiffnesses and e33 moved by 0.2% at most, and the shears' e by under 2%.", "In 8 polar cells VASP, along our DFT code's patterns of shifts, differed on average by 12.6% in the ions' part of ε33, 1.2% in e33 and 0.3% in C33.", "In 12 nitride alloys, the standard deviation between two or three quasi-random arrangements was 0 to 8% in e33, 1 to 12% in d33f and 0 to 5% in ε33."], "phases": {"wurtzite": {"static_permittivity_33": {"r²SCAN+rVV10": 12.26, "r²SCAN": 12.38, "PBEsol": 13.12, "LDA": 12.62}, "static_permittivity_11": {"r²SCAN+rVV10": 10.43, "r²SCAN": 10.5, "PBEsol": 11.1, "LDA": 10.71}, "optical_permittivity_33": {"r²SCAN+rVV10": 6.08, "r²SCAN": 6.06, "PBEsol": 6.67, "LDA": 6.51}, "optical_permittivity_11": {"r²SCAN+rVV10": 5.76, "r²SCAN": 5.75, "PBEsol": 6.29, "LDA": 6.13}, "e33_C_per_m2": {"r²SCAN+rVV10": 0.9, "r²SCAN": 0.83, "PBEsol": 0.87, "LDA": 0.95}, "e31_C_per_m2": {"r²SCAN+rVV10": -0.43, "r²SCAN": -0.39, "PBEsol": -0.42, "LDA": -0.46}, "e15_C_per_m2": {"r²SCAN+rVV10": -0.26, "r²SCAN": -0.23, "PBEsol": -0.24, "LDA": -0.27}, "d33f_pm_per_V": {"r²SCAN+rVV10": 2.54, "r²SCAN": 2.34, "PBEsol": 2.57, "LDA": 2.62}, "e31f_C_per_m2": {"r²SCAN+rVV10": -0.7, "r²SCAN": -0.63, "PBEsol": -0.68, "LDA": -0.75}, "thickness_coupling_kt2_percent": {"r²SCAN+rVV10": 2.1, "r²SCAN": 1.7, "PBEsol": 1.9, "LDA": 2.2}, "C33_GPa": {"r²SCAN+rVV10": 356, "r²SCAN": 353, "PBEsol": 338, "LDA": 361}, "C11_GPa": {"r²SCAN+rVV10": 338, "r²SCAN": 336, "PBEsol": 320, "LDA": 340}, "C12_GPa": {"r²SCAN+rVV10": 139, "r²SCAN": 135, "PBEsol": 131, "LDA": 142}, "C13_GPa": {"r²SCAN+rVV10": 107, "r²SCAN": 103, "PBEsol": 101, "LDA": 110}, "C44_GPa": {"r²SCAN+rVV10": 87, "r²SCAN": 88, "PBEsol": 82, "LDA": 86}, "sound_speed_along_c_km_per_s": {"r²SCAN+rVV10": 7.84, "r²SCAN": 7.81, "PBEsol": 7.64, "LDA": 7.8}, "gap_eV": {"r²SCAN+rVV10": 1.88, "r²SCAN": 1.9, "PBEsol": 1.61, "LDA": 1.56, "HSE06": 2.79}, "lattice_constants_A": {"r²SCAN+rVV10": [3.196, 5.174], "r²SCAN": [3.203, 5.185], "PBEsol": [3.199, 5.183], "LDA": [3.169, 5.137]}, "what_explains_them_in_r²SCAN+rVV10": {"c_over_a": 1.619, "mean_u": 0.3781, "least_and_most_buckling_of_a_column_A": [0.59, 0.67], "volume_per_cation_site_A3": 22.88, "density_g_per_cm3": 5.919, "by_element": {"Ga": {"coordination": 4.0, "bond_A": 1.944, "bader_charge_e": 1.67, "born_charge_11_33_e": [2.69, 2.82], "shift_against_N_pm_per_MV_per_cm": 0.27, "shift_against_N_pm_per_percent_of_strain": 0.86}, "Zn": {"coordination": 4.0, "bond_A": 2.022, "bader_charge_e": 1.12, "born_charge_11_33_e": [1.89, 2.14], "shift_against_N_pm_per_MV_per_cm": 0.28, "shift_against_N_pm_per_percent_of_strain": 0.98}, "Ti": {"coordination": 4.0, "bond_A": 1.927, "bader_charge_e": 2.04, "born_charge_11_33_e": [3.47, 4.05], "shift_against_N_pm_per_MV_per_cm": 0.27, "shift_against_N_pm_per_percent_of_strain": 1.55}, "N": {"coordination": 4.0, "bond_A": 1.948, "bader_charge_e": -1.65, "born_charge_11_33_e": [-2.68, -2.87]}}, "mean_stress_in_the_plane_GPa": 0.0, "effective_polar_frequency_11_33_per_cm": [542, 504], "ions'_part_of_the_permittivity_33": {"linear": 6.19, "between fields of ±1 MV/cm": 6.19}, "with_the_ions_clamped": {"e33_C_per_m2": -0.96, "C33_GPa": 440}, "ions'_part_of_e33_C_per_m2": {"linear": 1.86, "between strains of ±0.5%": 1.86}}}}, "changes": {"from": "GaN with Zn on 8.33% of the cation sites and Ti on 8.33% of the cation sites, stress-free", "the wurtzite phase's static permittivity along c": {"r²SCAN+rVV10": 0.0, "r²SCAN": 0.0, "PBEsol": 0.0, "LDA": 0.0, "methods_agree_on_the_sign": "too close to tell"}, "the wurtzite phase's e33, in C/m²": {"r²SCAN+rVV10": 0.0, "r²SCAN": 0.0, "PBEsol": 0.0, "LDA": 0.01, "methods_agree_on_the_sign": "too close to tell"}, "the wurtzite phase's d33 with its plane clamped, in pm/V": {"r²SCAN+rVV10": 0.0, "r²SCAN": 0.0, "PBEsol": -0.01, "LDA": 0.0, "methods_agree_on_the_sign": "too close to tell"}, "the wurtzite phase's thickness coupling kt², in %": {"r²SCAN+rVV10": 0.0, "r²SCAN": 0.0, "PBEsol": 0.0, "LDA": 0.0, "methods_agree_on_the_sign": "too close to tell"}, "the wurtzite phase's C33, in GPa": {"r²SCAN+rVV10": 0, "r²SCAN": 0, "PBEsol": 0, "LDA": 0, "methods_agree_on_the_sign": "too close to tell"}}, "r²SCAN+rVV10_structure_of_the_wurtzite_phase": {"cell_A": [[9.587, 0.0, 0.0], [0.0, 11.07, 0.0], [0.0, 0.0, 10.347]], "fractional_positions": {"Ga": "0.9986 0.9990 0.9986; 0.1674 0.2483 0.9985; 0.0023 0.1645 0.2512; 0.1656 0.4120 0.2515; 0.0015 0.9991 0.5020; 0.1682 0.2455 0.5029; 0.9997 0.1661 0.7504; 0.1666 0.4147 0.7491; 0.0015 0.5001 0.9960; 0.1664 0.7514 0.9956; 0.0000 0.6678 0.2534; 0.1663 0.9206 0.2525; 0.9997 0.5009 0.5043; 0.1628 0.7554 0.5039; 0.0009 0.6678 0.7495; 0.1675 0.9174 0.7505; 0.3348 0.9991 0.9976; 0.5010 0.2498 0.9980; 0.3335 0.1659 0.2513; 0.4985 0.4111 0.2513; 0.4990 0.2452 0.5041; 0.3351 0.1640 0.7504; 0.3335 0.4994 0.9971; 0.4987 0.7518 0.9920; 0.5012 0.9242 0.2530; 0.5016 0.7562 0.5029; 0.4990 0.9172 0.7504; 0.8317 0.2482 0.9960; 0.6646 0.1638 0.2516; 0.6660 0.9993 0.5021; 0.8334 0.2460 0.5025; 0.6649 0.1664 0.7511; 0.8323 0.4165 0.7502; 0.6642 0.4993 0.9926; 0.8343 0.7523 0.9955; 0.8326 0.9216 0.2525; 0.6679 0.4994 0.5039; 0.8357 0.7527 0.5027; 0.6667 0.6674 0.7482; 0.8337 0.9175 0.7511", "Zn": "0.3328 0.0007 0.5030; 0.5005 0.4148 0.7499; 0.3336 0.6685 0.7505; 0.6668 0.0002 0.9987", "Ti": "0.3317 0.6680 0.2446; 0.3327 0.4994 0.4996; 0.8346 0.4149 0.2479; 0.6681 0.6685 0.2479", "N": "0.9994 0.0004 0.1881; 0.1659 0.2496 0.1879; 0.0001 0.1666 0.4387; 0.1648 0.4166 0.4398; 0.9998 0.0014 0.6894; 0.1661 0.2488 0.6903; 0.9997 0.1670 0.9397; 0.1670 0.4160 0.9391; 0.9997 0.4994 0.1898; 0.1654 0.7497 0.1901; 0.9992 0.6649 0.4394; 0.1606 0.9147 0.4360; 0.9998 0.4993 0.6905; 0.1609 0.7530 0.6880; 0.0003 0.6655 0.9402; 0.1657 0.9170 0.9410; 0.3329 0.9999 0.1880; 0.5007 0.2491 0.1889; 0.3330 0.1734 0.4356; 0.5023 0.4171 0.4395; 0.3323 0.9990 0.6959; 0.4996 0.2441 0.6878; 0.3335 0.1671 0.9405; 0.4981 0.4176 0.9466; 0.3318 0.4998 0.1947; 0.5010 0.7499 0.1908; 0.3328 0.6684 0.4321; 0.5053 0.9151 0.4369; 0.3260 0.4970 0.6761; 0.5060 0.7516 0.6862; 0.3320 0.6651 0.9491; 0.4955 0.9137 0.9378; 0.6679 0.0006 0.1940; 0.8340 0.2515 0.1901; 0.6676 0.1672 0.4393; 0.8348 0.4155 0.4337; 0.6681 0.0000 0.6895; 0.8338 0.2509 0.6890; 0.6667 0.1729 0.9372; 0.8341 0.4177 0.9411; 0.6675 0.5004 0.1910; 0.8332 0.7500 0.1898; 0.6688 0.6657 0.4323; 0.8343 0.9167 0.4402; 0.6730 0.5031 0.6871; 0.8341 0.7501 0.6889; 0.6672 0.6666 0.9405; 0.8392 0.9137 0.9370"}}, "run_times": ["one phase's search with PET-MAD, and its r²SCAN+rVV10 relaxations in our DFT code (96 atoms): 126 s on 4 vCPUs (AMD EPYC).", "one phase's search with PET-MAD, and its r²SCAN+rVV10 relaxations in our DFT code (96 atoms): 123 s on 8 vCPUs (AMD EPYC).", "one phase's r²SCAN+rVV10 relaxations in our DFT code as a clamped film, with starts and steps from PET-MAD (96 atoms): 77 s on 8 vCPUs (AMD EPYC).", "r²SCAN+rVV10 relaxations and responses to fields and strains, for 1 phase, in our DFT code (96 atoms): 118 s on one H100.", "the phases relaxed again in r²SCAN, in our DFT code, with steps from PET-MAD (96 atoms): 70 s on 8 vCPUs (AMD EPYC).", "r²SCAN relaxations and responses to fields and strains, for 1 phase, in our DFT code (96 atoms): 75 s on one H100.", "the phases relaxed again in PBEsol, in our DFT code, with steps from PET-MAD (96 atoms): 88 s on 8 vCPUs (AMD EPYC).", "PBEsol relaxations and responses to fields and strains, for 1 phase, in our DFT code (96 atoms): 63 s on one H100.", "the phases relaxed again in LDA, in our DFT code, with steps from PET-MAD (96 atoms): 166 s on 8 vCPUs (Intel Xeon).", "LDA relaxations and responses to fields and strains, for 1 phase, in our DFT code (96 atoms): 59 s on one H100.", "HSE06 single points in our DFT code, with a search for lower electronic states (96 atoms): 13 s on one H100."]}